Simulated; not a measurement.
{"subject": "Segregation of Mg in place of Al to the Σ3 (112)[1-10] symmetric tilt boundary of IrAl (CsCl type)", "series": ["Guests in place of Al at the Σ3 (112)[1-10] symmetric tilt boundary of IrAl (CsCl type), in which the guest changes", "Mg in place of Al at the grain boundaries of IrAl (CsCl type), in which the boundary changes"], "method": "Plane-wave PAW r²SCAN, at a cutoff of 570 eV, with no spin–orbit coupling, zero-point energy or entropy. The periodic cell has 160 sites and one guest for every 0.88 nm² of the boundary, 9.9 Å from its images. Its size is fixed, and its second boundary, whose atoms are held, is 12.4 Å away. The learned potential PET-MAD proposed forms at the boundary from 30 starts. r²SCAN relaxed 3 of those forms, mostly the likeliest to be lowest. The perfect crystal, in a cell of 128 sites, was searched likewise. Throughout, the perfect crystal included, the guest replaces one Al atom. It may prefer another sort of site, which isn't compared here. A guest beside a vacancy wasn't tried, and a large one may lie lower there. Relaxations ran to 0.015 eV/Å, looser than the program's default, on 4 k-points with a Gaussian smearing of 0.25 eV. Each energy is a single point on 27 k-points, at a smearing of 0.15 eV, with a search for lower electronic states, extrapolated to no smearing. In those the program solves a few k-points and interpolates to the rest, which isn't its default, and the search's trials take a coarser mesh. The other cells' meshes are about as dense. The other methods are such single points on r²SCAN's lowest structures, scaled to their own volume of IrAl: PBEsol (330 eV, lengths × 0.9984) and RPBE (330 eV, lengths × 1.0128). Neighbours are an element's atoms up to 1.25 times as far as its nearest. A segregation energy is a form's energy less that of the guest's lowest form in the perfect crystal, so a negative one means that the boundary binds it. Whether the guest would dissolve or precipitate isn't tested.", "known_errors": "In our tests on 6 cases in conducting compounds, twice the area moved the lowest segregation energy by 0.03 eV on average (3% of the mean size, and at most 0.05 eV), and the change in the work of separation by 0.02 eV on average (2% of the mean size, and at most 0.03 eV). Harder searches on other potentials found a form over 0.05 eV lower, in the bulk or at the boundary, in 1 of 20 random cases, and on the faces in 1 of 20. The wider cells were of NiAl, RuAl and TiN, the searches were in those, ZrN and TaN, and neither had a silicide or an antisite. Perfect IrAl is barely stable against vacancies, and in r²SCAN slightly unstable. ", "lab_check": "Too few measurements could be compared to pass or fail our segregation energies in conducting compounds. Against the only one, a loosely measured free energy in NiAl, r²SCAN bound the guest too strongly, by 438% of the measured size.", "clean_boundary": {"method": "r²SCAN", "crystal": "CsCl type", "sigma": 3, "disorientation_deg": 60.0, "energy_J_m2": 0.603, "excess_volume_A": 0.17, "work_of_separation_J_m2": 4.16, "roomiest_hole_radius_A": 1.9, "roomiest_hole_radius_in_the_bulk_A": 1.67, "repeat_in_coincidence_cells": 1, "found_by": "A search of 1,282 trials on interatomic potentials, ranked by the learned PET-MAD, varied the grains' slide, the boundary's number of atoms and its repeat, at the crystal's composition. r²SCAN relaxed the lowest candidates, and this is the lowest of those that ended soundly, or the simplest that ties with it."}, "in_the_perfect_crystal": [{"form": "in place of Al", "r²SCAN": {"site_without_the_guest": {"neighbours": "8 Ir at a mean 2.59 Å and 6 Al at a mean 2.99 Å", "Voronoi_volume_A3": 13.4}, "guest_to_neighbours_A": {"Ir": [2.63, 2.63, 2.63, 2.63, 2.64, 2.64, 2.64, 2.64], "Al": [2.97, 2.97, 2.97, 2.97, 2.97, 2.97]}, "guest_Voronoi_volume_A3": 13.8, "largest_move_of_the_host_A": 0.04, "guest_Bader_charge_e": 1.64}}], "at_the_boundary": [{"form": "in place of Al, on the plane (the roomiest site)", "such_places_per_nm2": 4.56, "r²SCAN": {"site_without_the_guest": {"neighbours": "8 Ir at a mean 2.65 Å and 6 Al at a mean 3.04 Å", "Voronoi_volume_A3": 14.3}, "guest_to_neighbours_A": {"Ir": [2.65, 2.66, 2.69, 2.69, 2.72, 2.72, 2.72, 2.72], "Al": [3.01, 3.01, 3.01, 3.01, 3.05, 3.05]}, "guest_Voronoi_volume_A3": 14.8, "largest_move_of_the_host_A": 0.08, "guest_Bader_charge_e": 1.64, "segregation_energy_eV": 0.08}}, {"form": "in place of Al, 1.3 Å from the plane", "such_places_per_nm2": 9.11, "r²SCAN": {"site_without_the_guest": {"neighbours": "7 Ir at a mean 2.60 Å and 6 Al at a mean 2.94 Å", "Voronoi_volume_A3": 13.9}, "guest_to_neighbours_A": {"Ir": [2.64, 2.64, 2.64, 2.65, 2.65, 2.73, 2.73], "Al": [2.65, 2.95, 2.95, 2.99, 2.99, 2.99]}, "guest_Voronoi_volume_A3": 14.5, "largest_move_of_the_host_A": 0.1, "guest_Bader_charge_e": 1.62, "segregation_energy_eV": 0.18}}, {"form": "in place of Al, 2.5 Å from the plane (the tightest site)", "such_places_per_nm2": 9.11, "r²SCAN": {"site_without_the_guest": {"neighbours": "8 Ir at a mean 2.60 Å and 6 Al at a mean 3.00 Å", "Voronoi_volume_A3": 13.5}, "guest_to_neighbours_A": {"Ir": [2.61, 2.62, 2.63, 2.64, 2.66, 2.66, 2.67, 2.68], "Al": [2.93, 2.93, 2.99, 2.99, 3.0, 3.04]}, "guest_Voronoi_volume_A3": 14.0, "largest_move_of_the_host_A": 0.06, "guest_Bader_charge_e": 1.64, "segregation_energy_eV": 0.25}}], "lowest_form": {"segregation_energy_eV": {"r²SCAN": 0.08, "PBEsol": 0.08, "RPBE": 0.07}, "agreement": "The methods agree on the sign. In r²SCAN, PBEsol and RPBE the guest prefers the bulk. They span 0.01 eV, or 12% of the largest."}, "cohesion": {"method": "The cell is parted at a cut whose work is within 3% of the least that was found for the clean boundary, by 13 Å of vacuum, with a dipole correction, and relaxed. The change in the work of separation is the guest's energy on the faces less that in its lowest form at the boundary (Rice and Wang's measure), so a positive one strengthens it and a negative one embrittles it. This is ideal brittle parting, with no plasticity, and it matters only as far as the guest gathers there. r²SCAN relaxed 3 of the potential's forms on the faces.", "lab_check": "Too few measurements could be compared to pass or fail our changes to cohesion in conducting compounds. r²SCAN had the right sign for 0 of 2 guests that mechanical tests find to strengthen NiAl's boundaries, or for 2 of 2 with the guest left where the cut finds it. No other compound was checked.", "with_the_guest_in_its_lowest_form_on_or_just_under_either_face": {"form": "in place of Al, 0.3 Å beyond the outermost plane of a face that ends in Al and Ir", "r²SCAN": {"site_without_the_guest": {"neighbours": "5 Ir at a mean 2.58 Å and 3 Al at a mean 2.93 Å"}, "guest_to_neighbours_A": {"Ir": [2.71, 2.75, 2.75, 2.75, 2.82], "Al": [2.96, 2.96, 3.24]}, "largest_move_of_the_host_A": 0.13, "guest_Bader_charge_e": 1.54, "change_in_work_function_eV": -0.17, "segregation_energy_eV": 0.25}, "change_in_work_of_separation_eV_per_guest": {"r²SCAN": 0.17, "PBEsol": 0.04, "RPBE": 0.08}, "at_this_coverage": {"r²SCAN": {"J_m2": 0.03, "percent_of_the_clean_work": 0.7}}, "agreement": "In r²SCAN and RPBE it raises the work of separation of the boundary. In PBEsol the value is within 0.05 eV of zero. They span 0.13 eV, or 76% of the largest."}, "with_the_guest_left_where_that_cut_finds_it": "the same form"}, "structure": {"about": "The lowest form at the boundary, relaxed in r²SCAN, in Å, from the guest outwards. The boundary is normal to z.", "cell": [[8.467, 5.185, 0.0], [-8.467, 5.185, 0.0], [0.0, 0.0, 24.784]], "atoms": "Mg 0.00 0.00 0.00; Ir -0.01 -2.65 0.00; Ir -0.01 2.66 0.00; Ir 0.00 -0.82 2.57; Ir 0.00 -0.82 -2.57; Ir -2.15 0.93 1.37; Ir 2.15 0.93 -1.37; Ir -2.15 0.93 -1.37; Ir 2.15 0.93 1.37; Al 2.10 -1.68 -1.33; Al 2.10 -1.68 1.33; Al -2.11 -1.68 -1.33; Al -2.11 -1.68 1.33; Al 0.00 1.78 2.47; Al 0.00 1.78 -2.47; Al 0.00 -3.39 2.50; Al 0.00 -3.39 -2.50; Al 4.23 0.02 0.00; Al -4.24 0.02 0.00; Al 2.12 3.50 1.33; Al 2.12 3.50 -1.33; Al -2.12 3.50 1.34; Al -2.12 3.50 -1.33; Al -2.12 0.07 3.75; Al 2.12 0.07 3.75; Al -2.12 0.07 -3.75; Al 2.12 0.07 -3.75; Ir 4.22 -2.57 0.00; Ir -4.23 -2.57 0.00; Ir -4.24 -0.81 -2.53; Ir -4.24 -0.81 2.53; Ir 4.24 -0.81 2.53; Ir 4.24 -0.81 -2.53; Ir -2.12 -2.53 3.78; Ir 2.12 -2.53 3.78; Ir -2.12 -2.53 -3.78; Ir 2.12 -2.53 -3.78; Ir 0.00 4.38 2.53; Ir 0.00 4.38 -2.54; Ir 0.00 0.94 4.98; Ir 0.00 0.94 -4.98; Ir 2.11 2.66 3.78; Ir -2.11 2.66 3.78; Ir -2.11 2.66 -3.78; Ir 2.11 2.66 -3.78; Al 0.00 -5.18 0.00; Al -4.24 1.80 2.50; Al 4.24 1.80 -2.50; Al 4.24 1.80 2.50; Al -4.24 1.80 -2.50; Al 0.00 -1.66 4.97; Al 0.00 -1.66 -4.97; Al 0.00 3.53 4.97; Al 0.00 3.53 -4.97; Ir 0.00 -4.25 4.98; Ir 0.00 -4.25 -4.98; Ir -6.35 0.92 1.37; Ir 6.35 0.92 -1.37; Ir 6.35 0.92 1.37; Ir -6.35 0.92 -1.37; Ir 2.12 -0.79 6.20; Ir -2.12 -0.79 6.20; Ir 2.12 -0.79 -6.20; Ir -2.12 -0.79 -6.20; Ir -4.23 0.93 4.98; Ir 4.23 0.93 4.98; Ir -4.23 0.93 -4.98; Ir 4.23 0.93 -4.98; Al 4.24 -1.66 4.97; Al -4.24 -1.66 4.97; Al 4.24 -1.66 -4.97; Al -4.24 -1.66 -4.97; Al 2.12 1.80 6.20; Al -2.12 1.80 6.20; Al 2.12 1.80 -6.20; Al -2.12 1.80 -6.20; Al 2.12 -3.38 6.20; Al -2.12 -3.38 6.20; Al 2.12 -3.38 -6.20; Al -2.12 -3.38 -6.20; Al -6.35 0.06 3.75; Al -6.35 0.06 -3.75; Al 6.35 0.06 3.75; Al 6.35 0.06 -3.75; Al 0.00 0.08 7.43; Al 0.00 0.08 -7.43; Ir 0.00 -2.51 7.42; Ir 0.00 -2.51 -7.42; Ir 0.00 2.67 7.42; Ir 0.00 2.67 -7.42; Al 4.23 0.08 7.43; Al -4.23 0.08 7.43; Al 4.23 0.08 -7.43; Al -4.23 0.08 -7.43; Ir 4.23 -2.51 7.42; Ir 4.23 -2.51 -7.42; Ir -4.24 -2.51 7.42; Ir -4.24 -2.51 -7.42; Ir 6.35 -0.79 6.20; Ir -6.35 -0.79 6.20; Ir 6.35 -0.79 -6.20; Ir -6.35 -0.79 -6.20; Ir 2.12 0.95 8.62; Ir -2.12 0.95 8.62; Ir 2.12 0.95 -8.62; Ir -2.12 0.95 -8.62; Al 0.00 -5.11 7.43; Al 0.00 -5.11 -7.43; Al 2.12 -1.64 8.65; Al -2.12 -1.64 8.65; Al 2.12 -1.64 -8.65; Al -2.12 -1.64 -8.65; Al 2.12 3.54 8.65; Al -2.12 3.54 8.65; Al 2.11 3.54 -8.65; Al -2.12 3.54 -8.65; Ir 0.00 -0.77 9.87; Ir 0.00 -0.77 -9.87; Al 0.00 1.81 9.90; Al 0.00 1.81 -9.90; Al 0.00 -3.37 9.90; Al 0.00 -3.37 -9.90; Ir 6.35 0.95 8.62; Ir 6.35 0.95 -8.62; Ir -6.35 0.95 8.62; Ir -6.35 0.95 -8.62; Ir 4.23 -0.77 9.87; Ir -4.23 -0.77 9.87; Ir 4.23 -0.77 -9.87; Ir -4.24 -0.77 -9.87; Ir 0.00 4.41 9.87; Ir 0.00 4.41 -9.87; Al 4.23 1.81 9.90; Al -4.23 1.81 9.90; Al 4.23 1.81 -9.90; Al -4.23 1.81 -9.90; Al 2.12 0.11 11.06; Al -2.12 0.11 11.06; Al 2.12 0.11 -11.06; Al -2.12 0.11 -11.06; Ir 2.12 -2.49 11.02; Ir -2.12 -2.49 11.02; Ir 2.12 -2.49 -11.03; Ir -2.12 -2.49 -11.03; Ir 2.12 2.69 11.02; Ir -2.12 2.69 11.02; Ir 2.12 2.69 -11.03; Ir -2.12 2.69 -11.03; Ir 0.00 0.99 12.39; Al 0.00 -1.60 12.39; Al 6.35 0.11 11.06; Al -6.35 0.11 11.06; Al 6.35 0.11 -11.06; Al -6.35 0.11 -11.06; Al 0.00 3.58 12.39; Ir 0.00 -4.20 12.39; Ir 4.23 0.99 12.39; Ir -4.23 0.99 12.39; Al 4.23 -1.60 12.39; Al -4.23 -1.60 12.39"}, "run_times": ["relaxations with the learned potential PET-MAD, which propose the guest's sites, 3 runs (128 to 160 atoms): 46 to 111 s each on 16 vCPUs (AMD EPYC, Intel Xeon).", "r²SCAN relaxation, 7 runs (128 to 160 atoms): 139 to 364 s each on 8 vCPUs (AMD EPYC, Intel Xeon).", "r²SCAN single point, with a search for lower electronic states, in the DFT code (128 atoms): 34 s on one H200.", "r²SCAN single point, with a search for lower electronic states, in the DFT code, 5 runs (128 to 160 atoms): 634 to 2,112 s each on 16 vCPUs (AMD EPYC, Intel Xeon).", "PBEsol stresses of the perfect crystal, for its lattice, in the DFT code (2 atoms): 8 s on 16 vCPUs (AMD EPYC).", "PBEsol single point, with a search for lower electronic states, in the DFT code, 3 runs (128 to 160 atoms): 65 to 546 s each on 16 vCPUs (AMD EPYC, Intel Xeon).", "PBEsol single point, with a search for lower electronic states, in the DFT code, 3 runs (128 to 160 atoms): 16 to 24 s each on one H200.", "RPBE stresses of the perfect crystal, for its lattice, in the DFT code (2 atoms): 8 s on 16 vCPUs (AMD EPYC).", "RPBE single point, with a search for lower electronic states, in the DFT code, 3 runs (128 to 160 atoms): 65 to 1,151 s each on 16 vCPUs (AMD EPYC, Intel Xeon).", "RPBE single point, with a search for lower electronic states, in the DFT code, 3 runs (128 to 160 atoms): 19 to 29 s each on one H200.", "r²SCAN single point, with a search for lower electronic states, in the DFT code, 2 runs (160 atoms): 49 to 74 s each on one H100.", "r²SCAN relaxation (160 atoms): 16 s on one H200.", "r²SCAN relaxation, 4 runs (160 atoms): 244 to 463 s each on 16 vCPUs (AMD EPYC, Intel Xeon)."]}